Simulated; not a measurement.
{"formula": "Ca3Ag2Ga4", "space_group": "C2/m", "property": "electric field gradients and quadrupole couplings", "method": {"name": "r²SCAN", "program": "dft", "known_error": "In our tests on 74 crystals, 83 quadrupole couplings of various elements lay typically 10% from the measured ones, and within 25% four times in five, though small ones can be far off."}, "notes": ["The gradients are for atoms at rest. Vzz is the tensor's principal value of largest size. A coupling is the size of eQVzz/h, for the isotope's tabulated quadrupole moment Q (Stone, IAEA, INDC(NDS)-0833, 2021). A site's number counts its element's sites in the structure's order."], "caution": "Some of these results are doubtful; see the notes after them.", "structure": {"cell": {"a": 10.818, "b": 4.518, "c": 8.698, "beta": 113.13}, "sites": [["Ca", "2a", 0, 0, 0], ["Ca", "4i", 0.3204, 0, 0.3494], ["Ag", "4i", 0.4062, 0, 0.736], ["Ga", "4i", 0.0189, 0, 0.3629], ["Ga", "4i", 0.2559, 0, 0.9222]], "relaxed_in": "r²SCAN", "starting_structure": "a calculated one from the Alexandria database"}, "values": {"sites": {"Ca1": {"Vzz_1e21_V_per_m2": -0.99, "asymmetry": 0.37, "isotope": "43Ca", "quadrupole_coupling_size_MHz": 0.98, "highest_NQR_line_MHz": 0.207}, "Ca2": {"Vzz_1e21_V_per_m2": 1.0, "asymmetry": 0.36, "isotope": "43Ca", "quadrupole_coupling_size_MHz": 0.986, "highest_NQR_line_MHz": 0.208}, "Ag": {"Vzz_1e21_V_per_m2": 16.0, "asymmetry": 0.07}, "Ga1": {"Vzz_1e21_V_per_m2": 6.01, "asymmetry": 0.25, "Vzz_axis": "at 78° to its shortest bond (to Ga)", "isotope": "69Ga", "quadrupole_coupling_size_MHz": 24.8, "highest_NQR_line_MHz": 12.5}, "Ga2": {"Vzz_1e21_V_per_m2": 6.43, "asymmetry": 0.18, "Vzz_axis": "at 77° to its shortest bond (to Ga)", "isotope": "69Ga", "quadrupole_coupling_size_MHz": 26.6, "highest_NQR_line_MHz": 13.4}}}, "ground_state": {"method": "r²SCAN", "program": "dft", "energy_above_hull_meV_per_atom": 22, "magnetic_order": "none"}, "notes_on_the_results": {"notes": ["By Löwdin's projections, Ga1's p orbital along the axis of Vzz holds 0.77 electrons, and the two across it 0.91 each on average; Ga2's p orbital along the axis of Vzz holds 0.70 electrons, and the two across it 0.85 each on average. These counts move charge from anions to cations, so they compare only between sites with like neighbours, and to about 0.03 electron. In our tests an imbalance of under 0.2 electron followed the gradient poorly.", "At Ca1, Ca2 and Ag, a coarser mesh of k-points may change the gradient by up to a quarter, or by 0.04 × 10²¹ V/m² where it is small."]}, "run_times": {"this_property": ["r²SCAN single point with electric field gradients, 2 runs (9 atoms): 18 s (980 k-points) and 47 s (2,268 k-points) on 16 vCPUs (AMD EPYC).", "r²SCAN single point (9 atoms, 480 k-points): 14 s on 16 vCPUs (AMD EPYC).", "Together these used 21 vCPU-minutes."]}}